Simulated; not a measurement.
{"formula": "BaPt3P2", "space_group": "C2/m", "property": "electric field gradients and quadrupole couplings", "method": {"name": "r²SCAN", "program": "dft", "known_error": "In our tests on 74 crystals, 83 quadrupole couplings of various elements lay typically 10% from the measured ones, and within 25% four times in five, though small ones can be far off."}, "notes": ["The gradients are for atoms at rest. Vzz is the tensor's principal value of largest size. A coupling is the size of eQVzz/h, for the isotope's tabulated quadrupole moment Q (Stone, IAEA, INDC(NDS)-0833, 2021). A site's number counts its element's sites in the structure's order.", "Spin–orbit coupling is left out, which can move the gradients at and beside Pt. In our tests it moved some heavy elements' by next to nothing, and Bi's in Bi₂Se₃ by over half.", "The remaining notes are on the crystal's structure and ground state.", "The ground state's two gaps alone don't show whether spin–orbit coupling has inverted the bands."], "caution": "Some of these results are doubtful; see the notes after them.", "structure": {"cell": {"a": 12.245, "b": 4.625, "c": 4.607, "beta": 111.21}, "sites": [["Ba", "2a", 0, 0, 0], ["Pt", "2d", 0, 0.5, 0.5], ["Pt", "4i", 0.2435, 0, 0.6759], ["P", "4i", 0.2997, 0, 0.2249]], "relaxed_in": "r²SCAN", "starting_structure": "a calculated one from the Alexandria database"}, "values": {"sites": {"Ba": {"Vzz_1e21_V_per_m2": -2.4, "asymmetry": 0.42, "Vzz_axis": "towards a neighbouring Pt", "isotope": "137Ba", "quadrupole_coupling_size_MHz": 13.7, "highest_NQR_line_MHz": 7.03}, "Pt1": {"Vzz_1e21_V_per_m2": null}, "Pt2": {"Vzz_1e21_V_per_m2": null}, "P": {"Vzz_1e21_V_per_m2": 5.62, "asymmetry": 0.85}}}, "ground_state": {"method": "r²SCAN", "program": "dft", "energy_above_hull_meV_per_atom": 0, "magnetic_order": "none"}, "notes_on_the_results": {"notes": ["In 10²¹ V/m², Vzz comes out as −59.3 (asymmetry 0.00) at Pt1 and +27.8 (asymmetry 0.35) at Pt2. That isn't given as a value, since it's what is left of large parts that cancel, on which our codes have disagreed.", "Where the asymmetry is near 1, Vzz's sign and axis say little.", "The remaining notes are on the crystal's structure and ground state.", "In r²SCAN, a gap as narrow as this crystal's is often half the real one, or less."]}, "run_times": {"this_property": ["r²SCAN single point with electric field gradients, 2 runs (6 atoms): 14 s (1,620 k-points) and 22 s (3,240 k-points) on 16 vCPUs (AMD EPYC)."]}}